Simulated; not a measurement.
{"formula": "YbS", "space_group": "Fm-3m", "property": "relaxed structure and ground state", "method": {"name": "LAK", "program": "VASP 6.6.1", "in_general": "The crystal is relaxed with density functional theory in VASP, a plane-wave PAW code, using LAK, a meta-GGA functional, with spin. DFT starts from a learned potential's guess (PET-MAD or PET-OMat) where that lies near the starting structure, and from the starting structure too where the guess goes far. A few collinear magnetic orders are tried wherever a moment survives, and the relaxation keeps the starting symmetry unless such an order lowers it. All this is at 0 K, for perfectly ordered crystals, without zero-point energy, spin–orbit coupling, a Hubbard U or long-range dispersion forces. VASP gives the energies, forces and stresses, and our own optimiser moves the atoms and the cell, with the stress corrected for the finite cutoff."}, "caution": "Some of these results are doubtful; see the notes after them.", "structure": {"cell": {"a": 5.633}, "sites": [["Yb", "4a", 0, 0, 0], ["S", "4b", 0.5, 0.5, 0.5]], "relaxed_in": "LAK", "starting_structure": "a measured one from the Crystallography Open Database", "before_relaxation": {"space_group": "Fm-3m", "cell": {"a": 5.677}, "sites": [["Yb", "4a", 0, 0, 0], ["S", "4b", 0.5, 0.5, 0.5]]}}, "values": {"volume_Å3_per_atom": 22.34, "density_g_per_cm3": 7.62, "formation_energy_eV_per_atom": -2.373, "band_gap_eV": 0.0, "magnetic_order": "none"}, "measured": ["Measured at an unlisted temperature: a = 5.677 Å (Valence Instab. Relat. Narrow-Band Phenom., Proc. Int. Conf., page 61, 1977; COD 1538573). The relaxed volume is 2.3% smaller."], "notes_on_the_results": {"notes": ["Relaxed YbS: space group Fm-3m, 2 atoms in the primitive cell, 22.34 Å³ per atom, 7.62 g/cm³", "Neighbours: Yb has 6 S at 2.82 Å [YbS₆ octahedron]. S has 6 Yb at 2.82 Å. The shortest Yb–Yb distance is 3.98 Å.", "Formation energy: −2.373 eV per atom, from fcc Yb (space group Fm-3m) and orthorhombic S₈ (space group Fddd).", "Magnetism: no moments. No lower state came from starting with parallel spins. The first, coarse run had moments, which died in the relaxation.", "Band gap (LAK): none, as the valence and conduction bands overlap, by at least 0.11 eV. The density of states at the Fermi level, averaged over about 0.1 eV, is 0.49 per eV per atom. But LAK puts ytterbium's filled 4f states too high, which often closes a gap. The electrons here nearly fill whole bands, so the real crystal may well be a semiconductor."], "on_the_method": {"caveats": ["The density of states at the Fermi level, averaged over about 0.1 eV, is 0.49 per eV per atom. But LAK puts ytterbium's filled 4f states too high, which often closes a gap."]}}, "run_times": {"this_calculation": ["VASP, LAK single point, 3 runs (2 atoms, light settings): from 38 s (1,024 k-points) to 77 s (1,024 k-points, spin-polarised) on 4 vCPUs (AMD EPYC), summing to 3.1 min.", "The learned potential PET-OMat, finite-difference Hessian to precondition DFT's relaxation, 3 runs (2 atoms): 7 to 8 s each on 4 vCPUs (AMD EPYC), summing to 23 s.", "VASP, LAK relaxation, 3 runs (2 atoms): from 3.7 min (14×14×14 k-mesh, 3 steps) to 11 min (1,024 k-points, spin-polarised, 4 steps) on 4 vCPUs (AMD EPYC), summing to 23 min.", "VASP, LAK single point with band energies (2 atoms, 1,024 k-points, bands at 96 k-points): 70 s on 4 vCPUs (Intel Xeon).", "Together these used 1.9 vCPU-hours."]}}